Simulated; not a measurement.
{"formula": "HgMn5Br12", "space_group": "C2/m", "property": "a calculation that gave no result", "of": {"calculation": "magnetocrystalline anisotropy", "settings": {"functional": "r2SCAN", "self-consistent": false}}, "method": {"name": "magnetocrystalline anisotropy, for the crystal as relaxed in r²SCAN+U+rVV10 (U = 1.7 eV on Mn)", "program": "dft"}, "notes": ["The remaining notes are on the crystal's structure and ground state.", "In our tests on five chlorides and bromides, the gap in r²SCAN with a U was up to 1.5 eV too narrow.", "With spin–orbit coupling a gap in r²SCAN+U+rVV10 is usually too narrow, so it needn't be nearer the real one than the gap without.", "r²SCAN+U+rVV10 can choose the wrong magnetic order, or give one to a crystal that really has none."], "caution": "The crystal's structure or ground state is in some doubt; see the notes after the results.", "structure": {"cell": {"a": 6.738, "b": 11.672, "c": 12.724, "beta": 79.85}, "sites": [["Hg", "2a", 0, 0, 0], ["Mn", "2d", 0, 0.5, 0.5], ["Mn", "4g", 0, 0.3334, 0], ["Mn", "4h", 0, 0.1667, 0.5], ["Br", "4i", 0.2064, 0, 0.3798], ["Br", "4i", 0.3887, 0, 0.8756], ["Br", "8j", 0.2068, 0.3335, 0.3799], ["Br", "8j", 0.1321, 0.1735, 0.1243]], "relaxed_in": "r²SCAN+U+rVV10 (U = 1.7 eV on Mn)", "starting_structure": "a guess, made by putting other elements into another crystal's structure, and relaxing or resizing it with learned potentials"}, "ground_state": {"method": "r²SCAN+U+rVV10", "program": "dft", "energy_above_hull_meV_per_atom": 7, "magnetic_order": "ferrimagnetic", "kind_of_order_is_decided_in_this_method": false}, "notes_on_the_results": {"notes": ["The anisotropy is not settled, since the spins' response to spin–orbit coupling comes out unstable. An unstable response may be the method's fault, or the calculated collinear order may be no minimum.", "The remaining notes are on the crystal's structure and ground state.", "The magnetic order is undecided, since the lowest states are too close to rank with confidence."]}, "run_times": {"this_calculation": ["r²SCAN single point with force-theorem magnetic anisotropy, stopped by an error, 3 runs (18 atoms, 24 k-points, spin-polarised): 47 s to 2.2 min each on 16 vCPUs, summing to 4.3 min."]}}